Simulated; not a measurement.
{"series": "Core levels after adsorption of oxidants on bare MgO(100)", "what_changes": "the oxidant", "about": "These values are gathered from the members' own records, and the series may have further members that aren't given here. A pair of members is compared in the methods that have both. The methods disagree on it if two put it in opposite orders, each by more than any stated margin, and it's otherwise too close to tell if one is within that margin. Signs are counted likewise. A percentage is null where the mean size is within the margin. Agreement between methods doesn't show that they're right.", "quantities": [{"quantity": "O 1s binding energy from the clean face's vacuum level, in eV", "methods_and_checks": ["Plane-wave PAW DFT in VASP 6.6.1, as the difference of total energies with and without a core hole, corrected on a surface for the hole's periodic images. Each functional takes the same structure, which r²SCAN+rVV10 in our DFT code relaxed, mostly from a learned potential's proposal. Each element's binding energies are tied to one measured line, so the functionals' agreement on their size shows little, and it's their changes between members that test them. The runs have a frozen core, and on our test molecules r²SCAN's 2p shifts of Al, Si, P and S were on average 6 to 7% larger than all-electron PySCF's, by up to 0.6 eV, and some metals' were off by as large a share or more. A small shift whose initial- and final-state parts nearly cancel can be off by a larger one. A member with unlike atoms of an element gives the sort that its note names. Unless the quantity names an element, that atom can be of another element from one member to the next, as the one that binds comes first. Outside metals each face has its own zero, its vacuum level, so a change of binding energy between faces includes that of their potentials, and spectra wouldn't show it as it stands. Members can differ in their site and coverage, and their own records have the known errors."], "members": [{"member": "H2O", "note": "1s of O in H2O, bonded to 2 H, and to Mg of the surface", "r²SCAN": 537.91, "HSE06": 537.89, "PBEsol": 537.83}, {"member": "H2O2", "note": "1s of O in H2O2, bonded to H and O, and to Mg of the surface; its own record has a doubt. Its energy was slow to settle, probably as electrons drifted into a level that the hole pulls down, so every functional's value may include some or all of that transfer.", "r²SCAN": 537.65, "HSE06": 537.79, "PBEsol": 537.71}, {"member": "CO2", "note": "1s of O in CO2, bonded to C, and to Mg of the surface", "r²SCAN": 536.12, "HSE06": 536.03, "PBEsol": 536.17}], "agreement": {"margin": 0.1, "all methods": {"on_each_member's_sign": {"agree": 3, "disagree": 0}, "on_each_pair's_order": {"agree": 2, "disagree": 0, "too_close_to_tell": 1}}, "HSE06 against r²SCAN": {"on_each_member's_sign": {"agree": 3, "disagree": 0}, "on_each_pair's_order": {"agree": 2, "disagree": 0, "too_close_to_tell": 1}, "mean_difference": 0.01, "mean_absolute_difference_as_percent_of_the_mean_size": 0.0, "mean_absolute_difference_in_changes_between_members_as_percent_of_their_mean_size": 12.8}, "PBEsol against r²SCAN": {"on_each_member's_sign": {"agree": 3, "disagree": 0}, "on_each_pair's_order": {"agree": 3, "disagree": 0}, "mean_difference": 0.01, "mean_absolute_difference_as_percent_of_the_mean_size": 0.0, "mean_absolute_difference_in_changes_between_members_as_percent_of_their_mean_size": 7.8}}}, {"quantity": "shift of the named atom's line from the free molecule's, in eV", "methods_and_checks": ["Plane-wave PAW DFT in VASP 6.6.1, as the difference of total energies with and without a core hole, corrected on a surface for the hole's periodic images. Each functional takes the same structure, which r²SCAN+rVV10 in our DFT code relaxed, mostly from a learned potential's proposal. Each element's binding energies are tied to one measured line, so the functionals' agreement on their size shows little, and it's their changes between members that test them. The runs have a frozen core, and on our test molecules r²SCAN's 2p shifts of Al, Si, P and S were on average 6 to 7% larger than all-electron PySCF's, by up to 0.6 eV, and some metals' were off by as large a share or more. A small shift whose initial- and final-state parts nearly cancel can be off by a larger one. A member with unlike atoms of an element gives the sort that its note names. Unless the quantity names an element, that atom can be of another element from one member to the next, as the one that binds comes first. Outside metals each face has its own zero, its vacuum level, so a change of binding energy between faces includes that of their potentials, and spectra wouldn't show it as it stands. Members can differ in their site and coverage, and their own records have the known errors."], "members": [{"member": "H2O", "note": "1s of O in H2O, bonded to 2 H, and to Mg of the surface; counted from free H2O's O bonded to 2 H", "r²SCAN": -1.99, "HSE06": -2.01, "PBEsol": -2.07}, {"member": "H2O2", "note": "1s of O in H2O2, bonded to H and O, and to Mg of the surface; counted from free H2O2's O bonded to H and O; its own record has a doubt. Its energy was slow to settle, probably as electrons drifted into a level that the hole pulls down, so every functional's value may include some or all of that transfer.", "r²SCAN": -3.22, "HSE06": -3.1, "PBEsol": -3.26}, {"member": "CO2", "note": "1s of O in CO2, bonded to C, and to Mg of the surface; counted from free CO2's O bonded to C", "r²SCAN": -5.32, "HSE06": -5.39, "PBEsol": -5.25}], "agreement": {"margin": 0.1, "all methods": {"on_each_member's_sign": {"agree": 3, "disagree": 0}, "on_each_pair's_order": {"agree": 3, "disagree": 0}}, "HSE06 against r²SCAN": {"on_each_member's_sign": {"agree": 3, "disagree": 0}, "on_each_pair's_order": {"agree": 3, "disagree": 0}, "mean_difference": 0.01, "mean_absolute_difference_as_percent_of_the_mean_size": 2.0, "mean_absolute_difference_in_changes_between_members_as_percent_of_their_mean_size": 5.7}, "PBEsol against r²SCAN": {"on_each_member's_sign": {"agree": 3, "disagree": 0}, "on_each_pair's_order": {"agree": 3, "disagree": 0}, "mean_difference": -0.0167, "mean_absolute_difference_as_percent_of_the_mean_size": 1.8, "mean_absolute_difference_in_changes_between_members_as_percent_of_their_mean_size": 4.5}}}, {"quantity": "shift from the substrate's own line, of a surface atom that the species has changed, in eV", "methods_and_checks": ["Plane-wave PAW DFT in VASP 6.6.1, as the difference of total energies with and without a core hole, corrected on a surface for the hole's periodic images. Each functional takes the same structure, which r²SCAN+rVV10 in our DFT code relaxed, mostly from a learned potential's proposal. Each element's binding energies are tied to one measured line, so the functionals' agreement on their size shows little, and it's their changes between members that test them. The runs have a frozen core, and on our test molecules r²SCAN's 2p shifts of Al, Si, P and S were on average 6 to 7% larger than all-electron PySCF's, by up to 0.6 eV, and some metals' were off by as large a share or more. A small shift whose initial- and final-state parts nearly cancel can be off by a larger one. A member with unlike atoms of an element gives the sort that its note names. Unless the quantity names an element, that atom can be of another element from one member to the next, as the one that binds comes first. Outside metals each face has its own zero, its vacuum level, so a change of binding energy between faces includes that of their potentials, and spectra wouldn't show it as it stands. Members can differ in their site and coverage, and their own records have the known errors."], "members": [{"member": "H2O", "note": "2p3/2 of surface Mg bonded to 5 O, and to O of the species", "r²SCAN": 0.6, "HSE06": 0.65, "PBEsol": 0.59}, {"member": "H2O2", "note": "2p3/2 of surface Mg bonded to 5 O, and to O of the species", "r²SCAN": 0.84, "HSE06": 0.9, "PBEsol": 0.81}, {"member": "CO2", "note": "2p3/2 of surface Mg bonded to 5 O, and to O of the species", "r²SCAN": 0.8, "HSE06": 0.85, "PBEsol": 0.79}], "agreement": {"margin": 0.1, "all methods": {"on_each_member's_sign": {"agree": 3, "disagree": 0}, "on_each_pair's_order": {"agree": 2, "disagree": 0, "too_close_to_tell": 1}}, "HSE06 against r²SCAN": {"on_each_member's_sign": {"agree": 3, "disagree": 0}, "on_each_pair's_order": {"agree": 2, "disagree": 0, "too_close_to_tell": 1}, "mean_difference": 0.0533, "mean_absolute_difference_as_percent_of_the_mean_size": 7.1, "mean_absolute_difference_in_changes_between_members_as_percent_of_their_mean_size": 4.2}, "PBEsol against r²SCAN": {"on_each_member's_sign": {"agree": 3, "disagree": 0}, "on_each_pair's_order": {"agree": 2, "disagree": 0, "too_close_to_tell": 1}, "mean_difference": -0.0167, "mean_absolute_difference_as_percent_of_the_mean_size": 2.2, "mean_absolute_difference_in_changes_between_members_as_percent_of_their_mean_size": 8.3}}}]}